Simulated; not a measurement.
{"formula": "K2LiTlSb2", "space_group": "Ibam", "property": "Bader charges", "method": {"name": "r²SCAN+rVV10, with Bader's analysis of the density", "program": "our DFT code", "known_error": "In our tests on over 100 crystals, our DFT code's and VASP's mean charges of an element differed by 0.01 e in the median, and by about 0.3 e at most, in perchlorates, where our DFT code's match a calculation with all the electrons."}, "notes": ["A Bader charge is not an oxidation state: in a salt it's usually smaller, and in an alloy it also counts how the atoms share the space.", "Our own script averages the atoms' charges, and gives any maximum of the density on a bond between two like atoms of a non-metal or metalloid to those atoms.", "Electrons between the atoms, as in an electride, count as an atom's unless the density has a maximum there.", "The values leave out spin–orbit coupling."], "caution": "The crystal's structure or ground state is in some doubt; see the notes after the results.", "values": {"mean_charges_e": {"K": 0.76, "Li": 0.87, "Tl": 0.03, "Sb": -1.21}, "mean_basin_volumes_Å3": {"K": 24.0, "Li": 4.3, "Tl": 28.9, "Sb": 55.4}}, "structure": {"cell": {"a": 6.767, "b": 16.208, "c": 7.001}, "sites": [["K", "8j", 0.2481, 0.3296, 0], ["Li", "4a", 0, 0, 0.25], ["Tl", "4b", 0.5, 0, 0.25], ["Sb", "8j", 0.2474, 0.1046, 0]], "relaxed_in": "r²SCAN+rVV10", "starting_structure": "a calculated one from the Alexandria database"}, "ground_state": {"method": "r²SCAN+rVV10", "program": "our DFT code", "energy_above_hull_meV_per_atom": 0, "magnetic_order": "none"}, "notes_on_the_results": {"notes": ["The remaining notes are on the crystal's structure and ground state.", "The ground state's bands, in r²SCAN+rVV10, touch or overlap only slightly, and that functional can close a real gap.", "Spin–orbit coupling takes the ground state's density of states at the Fermi level from 0.08 to 0.11 per eV per atom."]}, "run_times": {"this_property": ["Our DFT code, r²SCAN+rVV10 single point with Bader charges (12 atoms, 243 k-points): 14 s on 16 vCPUs (Intel Xeon)."]}}